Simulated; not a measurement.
{"step": "CH3OH* → CH3* + OH*", "covered_by": "cymene*, 1 in the cell, or 0.6 a nm²", "abbreviations": {"cymene": "p-cymene, C10H14"}, "face": "Ru(10-15)", "about": "Part of a network of reactions for the thermal atomic layer deposition of Ru on itself. The slab was cut from the crystal at rev-vdW-DF2's lattice (a = 2.711, c = 4.276 Å), and is 7.2 Å thick, with its lowest 50% of atoms held. It has narrow (0001) terraces, between steps of both close-packed sorts. In rev-vdW-DF2's tests of this slab with Cl, CO and an adatom, a finer k-mesh than the energies' moved an energy of adsorption by up to 0.01 eV (0.6%), a wider cell (where the site was the same) by 0.01 eV (0.6%), and more held layers by 0.13 eV (7.0%), where the percentages are of those energies' mean size.", "method": "Plane-wave PAW DFT in our DFT code. rev-vdW-DF2 made the structures and vibrations, from starts that learned potentials proposed, and r²SCAN+rVV10, optB88-vdW and RPBE are single points on those structures. optB88-vdW is close kin to rev-vdW-DF2, so their agreement shows little. RPBE has no dispersion, so it binds large fragments too weakly, to the slab and to each other. A star marks what is adsorbed. Energies are electronic, with no zero-point energy unless they say so. PET-MAD ran with D3 dispersion. The slab is Ru100, with its lowest 50 atoms held, in a cell of 1.69 nm² by 25 Å, with a dipole correction. Its k-mesh is 2×2 shifted for structures and 2×2 shifted for energies, which are extrapolated from a Gaussian smearing of 0.2 eV. Each energy had a search for lower electronic states. rev-vdW-DF2's also tested for a magnet, and the other methods have spin only where it found one. In a bond or a structure the slab's atoms are marked (s) and the layer's (l), and z is from the slab's highest atom under the layer alone. Atoms count as bonded within 1.22 times the sum of their covalent radii plus 0.1 Å, and hollows of different stacking aren't told apart. Wavenumbers are with the slab held still, so by the reduced mass the stretch of a bond to one of its atoms is too low, by up to about half where that atom is much the lighter. The layer is held still too, so the stretch of a heavy atom's bond to one of its light atoms can be several times too low. The layer's copies are spectators, and whatever the equation names is added to them. Every structure has that same count, which stay whole on the slab but are arranged anew, and its energy is taken against the layer alone, as its own search arranged it, which needn't be the lowest way. What is added can squeeze the spectators into the rest of a small cell, which can cost more than on a wide face at this coverage. Only a metal atom that is added, bare or in a complex, may bond to spectators, and not if one of its ligands is their like. Any other bond to one counts as another species, and so as another step. Whether such a layer would form, or last at a process's temperature, isn't tested here. Each reactant and product is at its lowest found, in a cell of its own with the whole layer.", "the_layer_alone_in_rev-vdW-DF2": {"copies_by_their_bonds": {"C to 1 Ru (×5); H to 1 Ru": 1}}, "search": "The learned potential PET-MAD began 18 scans and 40 guesses with the bonds half made, tried tops in 112 further arrangements of the spectators, and refined the lowest. DFT tried 3 of its lowest paths, and a lower one may exist. Moves between sites, of the spectators too, are taken to be faster than the step.", "known_errors": ["Against 15 barriers of small molecules on Ru, Rh, Ir and NiAl, derived from measurements (three are those of functionals that match molecular beams, one of them RPBE), the mean absolute error was 0.41 eV (46% of the mean size) in rev-vdW-DF2, 0.50 (55%) in r²SCAN+rVV10, 0.35 (39%) in optB88-vdW and 0.16 (18%) in RPBE. On average rev-vdW-DF2 put the 7 from the gas 0.56 eV (77%) too low, the 5 splittings on the surface 0.29 eV (31%) too low and the 3 recombinations 0.28 eV (22%) too high. In rev-vdW-DF2, 29 differences between them of over 0.2 eV (0.87 on average) were 58% off, and 86% had the right sign. So rev-vdW-DF2 missed our pass mark (0.2 eV and 25%, with differences under 50% off and 85% right in sign). RPBE met it. Trends between faces are barely tested. No measured case had a halogen, a precursor or a large ligand, or was on Mo or a silicide.", "That check is of clean faces. Among spectators only two values were checked, water's binding among O on Ru and CO's barrier to burning among O on Rh (with 0.44 of a layer, against the measured 0.5), and the mean absolute error was 0.18 eV (20% of the mean size) in rev-vdW-DF2, 0.33 (37%) in r²SCAN+rVV10, 0.18 (21%) in optB88-vdW and 0.27 (30%) in RPBE. These are too few for a pass.", "A lower arrangement may exist. A fragment that is no step's reactant has seldom had such a start.", "Of 161 random states and tops on covered faces, a search twice as long from another seed found one lower by over 0.1 eV for 29 (18%), by 1.12 eV at most, and only a higher one for 25. It found one for 1 of the 2 that had none.", "In 14 random cases with no spin in the narrower cells, VASP's r²SCAN+rVV10 gave the saddles' heights over their two ends within 0.008 eV of this program's on average (1.0% of their mean size), and 0.04 eV at worst."], "outcome": "The top is a saddle that was converged on DFT's forces, with a negative curvature along its mode. DFT relaxations from its two sides gave the structures before and after it. Those could stop at 0.05 eV/Å, so either may be a shelf and no true minimum.", "top_above_the_reactants_eV": {"covered": {"r²SCAN+rVV10": 1.65, "optB88-vdW": 1.52, "RPBE": 1.54}, "clean": {"rev-vdW-DF2": 1.18, "r²SCAN+rVV10": 1.24, "optB88-vdW": 1.22, "RPBE": 1.31}}, "top_above_the_free_molecule_eV": {"covered": {"r²SCAN+rVV10": 0.58, "optB88-vdW": 0.53, "RPBE": 1.24, "signs": "agree"}, "clean": {"rev-vdW-DF2": 0.16, "r²SCAN+rVV10": 0.04, "optB88-vdW": 0.18, "RPBE": 0.9}}, "top_above_the_products_eV": {"covered": {"r²SCAN+rVV10": 3.18, "optB88-vdW": 2.82, "RPBE": 2.73}, "clean": {"rev-vdW-DF2": 2.53, "r²SCAN+rVV10": 2.73, "optB88-vdW": 2.53, "RPBE": 2.58}}, "reaction_energy_eV": {"covered": {"rev-vdW-DF2": -1.36, "r²SCAN+rVV10": -1.53, "optB88-vdW": -1.3, "RPBE": -1.19, "range": "0.34 eV, 25% of their mean size (0.23 eV without RPBE)", "signs": "agree"}, "clean": {"rev-vdW-DF2": -1.35, "r²SCAN+rVV10": -1.49, "optB88-vdW": -1.31, "RPBE": -1.27}}, "rise_of_the_top_from_the_clean_face_eV": {"r²SCAN+rVV10": 0.53, "optB88-vdW": 0.35, "RPBE": 0.34, "signs": "agree"}, "rates": {"about": "By transition-state theory, at kT/h over the highest in free energy of the top and the two sides, with no tunnelling, diffusion or count of equivalent paths. Where two fragments meet, a constant is per site, and is to be multiplied by both coverages. The adsorbate's atoms vibrate harmonically on a rigid slab, with imaginary modes and those under 50 cm⁻¹ raised to that, which understates the entropy of what is loosely bound. They leave out the layer's own vibrations and the entropy of its arrangements.", "°C": [200, 300, 400], "forward": {"rev-vdW-DF2_zero_point_change_to_the_top_eV": -0.15, "rev-vdW-DF2_prefactor_over_the_top_at_300_°C_per_s": "1.7e+13", "log10_rate_constant_per_s": {"rev-vdW-DF2": [-1.3, 1.3, 3.2], "r²SCAN+rVV10": [-2.9, 0.0, 2.1], "optB88-vdW": [-1.5, 1.2, 3.1], "RPBE": [-1.7, 1.0, 2.9], "range": [1.6, 1.3, 1.1], "range_without_RPBE": [1.6, 1.3, 1.1]}}, "backward": {"rev-vdW-DF2_zero_point_change_to_the_top_eV": -0.01, "rev-vdW-DF2_prefactor_over_the_top_at_300_°C_per_s": "3.2e+13", "log10_rate_constant_per_s": {"rev-vdW-DF2": [-17.0, -11.7, -7.9], "r²SCAN+rVV10": [-20.3, -14.4, -10.2], "optB88-vdW": [-16.5, -11.2, -7.5], "RPBE": [-15.5, -10.4, -6.8], "range": [4.8, 4.0, 3.4], "range_without_RPBE": [3.8, 3.2, 2.7]}}, "from_the_gas": {"about": "Of an ideal gas that is trapped at every collision, and then either leaves or takes this step, on 15 sites a nm². It assumes a free way to where the path begins, which may be a ready hole in the layer, so the real chance may be orders of magnitude lower.", "collisions_per_site_and_s_at_10_Pa": [14000.0, 13000.0, 12000.0], "log10_chance_per_collision_if_the_way_in_is_free": {"rev-vdW-DF2": [-8.4, -7.3, -6.5], "r²SCAN+rVV10": [-8.4, -7.3, -6.6], "optB88-vdW": [-7.9, -6.9, -6.2], "RPBE": [-15.5, -13.2, -11.5], "range": [7.6, 6.3, 5.3], "range_without_RPBE": [0.5, 0.4, 0.4]}}}, "in_rev-vdW-DF2": {"apart": {"CH3OH*": "O to 1 Ru", "CH3*": "C to 2 Ru", "OH*": "O to 2 Ru"}, "along_the_path": {"before": {"eV_against_the_top_on_the_structures_mesh": -1.44, "parting_C1–O5_Å": 1.45, "bonded": "O to 1 Ru"}, "top": {"eV_against_the_top_on_the_structures_mesh": 0.0, "parting_C1–O5_Å": 1.87, "bonded": "C to 1 Ru; O to 2 Ru"}, "after": {"eV_against_the_top_on_the_structures_mesh": -2.46, "parting_C1–O5_Å": 2.92, "bonded": "C to 2 Ru; H to 1 Ru; O to 2 Ru"}}, "at_the_top": {"bonds_to_the_slab_Å": {"C1–Ru(s)": [2.52], "O5–Ru(s)": [2.18, 2.21]}, "own_bonds_Å": {"C1–H2": 1.11, "C1–H3": 1.09, "C1–H4": 1.09, "O5–H6": 1.0}, "bader_charge_e": -0.22, "bader_charges_e": {"C1": 0.02, "H2": 0.05, "H3": 0.07, "H4": 0.06, "O5": -0.96, "H6": 0.54}, "work_function_eV": {"the_layer_alone": 4.07, "with_it": 3.88}, "wavenumbers_cm-1": "622i 61 105 117 129 183 323 596 671 796 870 1091 1329 1365 2796 3070 3164 3256", "to_the_nearest_spectators_Å": ["H6–H(l) 3.58"], "structure_Å": "C1 0.00 0.00 2.58; H2 0.89 -0.49 2.15; H3 0.23 0.90 3.15; H4 -0.70 -0.70 3.04; O5 -1.23 0.86 1.48; H6 -2.00 0.27 1.27; Ru(s) 0.24 0.07 0.08; Ru(s) -1.09 2.54 0.03; H(l) -5.24 1.48 2.18"}}, "notes": ["Some of the clean face's values are from a cell of another width."], "run_times": ["a search for a fragment's layers with the learned potential PET-MAD (220 atoms): 4,286 s on 16 vCPUs (AMD EPYC).", "anneals by molecular dynamics, and relaxations with a learned potential, and not DFT (124 atoms): 98 s on one shared H100.", "relaxations with a learned potential, and not DFT (124 atoms): 2 s on one shared H100.", "rev-vdW-DF2 relaxation of a slab in our DFT code, 6 runs (124 atoms): 366 to 767 s each on 16 vCPUs (AMD EPYC, Intel Xeon).", "rev-vdW-DF2 single point on a slab in our DFT code, with a search for lower electronic states, 3 runs (124 to 130 atoms): 75 to 1,983 s each on 16 vCPUs (AMD EPYC, Intel Xeon).", "a search for a fragment's poses with the learned potential PET-MAD (106 atoms): 294 s on 16 vCPUs (Intel Xeon).", "a search for a step's saddles with the learned potential PET-MAD, 2 runs (106 to 130 atoms): 3,704 to 4,316 s each on 16 vCPUs (Intel Xeon).", "a search for a fragment's poses among spectators with the learned potential PET-MAD (130 atoms): 549 s on 16 vCPUs (Intel Xeon).", "rev-vdW-DF2 search for a saddle and its ends in our DFT code, with the learned potential PET-MAD choosing the steps, 2 runs (130 atoms): 6,847 to 20,095 s each on 16 vCPUs (Intel Xeon).", "r²SCAN+rVV10 single point on a slab in our DFT code, with a search for lower electronic states, 2 runs (124 to 130 atoms): 368 to 447 s each on 16 vCPUs (AMD EPYC, Intel Xeon).", "optB88-vdW single point on a slab in our DFT code, with a search for lower electronic states, 2 runs (124 to 130 atoms): 65 to 139 s each on 16 vCPUs (AMD EPYC, Intel Xeon).", "RPBE single point on a slab in our DFT code, with a search for lower electronic states, 2 runs (124 to 130 atoms): 102 to 129 s each on 16 vCPUs (Intel Xeon).", "rev-vdW-DF2 relaxation of a held top in our DFT code, with the learned potential PET-MAD choosing the steps (130 atoms): 447 s on 16 vCPUs (Intel Xeon).", "rev-vdW-DF2 force constants of an adsorbate by finite differences in our DFT code (130 atoms): 2,028 s on 16 vCPUs (Intel Xeon)."]}